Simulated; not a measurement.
{"formula": "Mg3HgCl8", "space_group": "R-3m", "property": "relaxed structure and formation energy", "method": {"name": "r²SCAN+rVV10", "program": "dft", "known_error": "On layered crystals in our tests, it missed measured formation enthalpies by 0.08 eV per atom and volumes by 1.9% on average. Its competing phases and elements may have used any of our builds. Put on one zero, their energies agreed within 0.13 meV per atom in nine of ten, but about one magnetic run in fifty ended in another state."}, "notes": ["A learned potential took the relaxation's first steps, and DFT finished it. No distortion of lower symmetry was looked for, except any that an order of spins or orbitals brings, so the crystal may be unstable against one.", "The values with spin–orbit coupling rest on a further run, with no atom moved. All the others leave it out.", "The hull is built from a list of measured and predicted phases of these elements, in the same method. Most of those were relaxed by a learned potential and then loosely by DFT, which in a few left the potential's cell as it was.", "A label such as Cl1 counts that element's sites, in the structure's order.", "The formation energy is relative to hcp Mg, solid Hg and Cl₂ molecules.", "Our list of phases has no other structure of this formula, so none was compared.", "The gap of a halide in r²SCAN+rVV10 is typically 25 to 35% too narrow, by our tests."], "values": {"formation_energy_eV_per_atom": -1.861, "energy_above_hull_meV_per_atom": 22, "cohesive_energy_eV_per_atom": 3.25, "band_gap_eV": 2.89, "gap_is_direct": false, "least_direct_gap_eV": 2.92, "density_g_per_cm3": 3.34, "volume_Å3_per_atom": 23.11, "magnetic_order": "none", "formation_energy_with_spin_orbit_eV_per_atom": -1.858, "band_gap_with_spin_orbit_eV": 2.86, "least_direct_gap_with_spin_orbit_eV": 2.86, "dimensions_of_bonding": 2, "is_polar": false, "nearest_neighbours_Å": {"Mg–Cl": 2.51, "Hg–Cl": 2.65}, "neighbours": {"Mg": "6 Cl (4 at 2.51 and 2 at 2.54 Å) [MgCl₆ octahedron, angles 86 to 94°]", "Hg": "6 Cl at 2.65 Å [HgCl₆ octahedron, angles 85 to 95°]", "Cl1": "3 Mg at 2.54 Å", "Cl2": "2 Mg at 2.51 Å and 1 Hg at 2.65 Å"}, "shortest_distances_of_other_pairs_Å": {"Mg–Mg": 3.7, "Mg–Hg": 3.7}, "lowest_mixture_of_other_formulas": [{"formula": "MgCl2", "space_group": "R-3m", "share_of_atoms": 0.75, "formation_energy_eV_per_atom": -2.229, "structure_is_from": "the Materials Project"}, {"formula": "HgCl2", "space_group": "Pnma", "share_of_atoms": 0.25, "formation_energy_eV_per_atom": -0.845, "structure_is_from": "the Materials Project"}], "energy_above_that_mixture_meV_per_atom": 22}, "structure": {"cell": {"a": 7.403, "c": 17.526}, "sites": [["Mg", "9d", 0.5, 0, 0.5], ["Hg", "3b", 0, 0, 0.5], ["Cl", "6c", 0, 0, 0.2446], ["Cl", "18h", 0.1576, 0.8424, 0.0867]], "relaxed_in": "r²SCAN+rVV10", "before_relaxation": {"source": "a calculated one from the Alexandria database", "space_group": "C2/m", "cell": {"a": 13.012, "b": 7.513, "c": 7.93, "beta": 123.85}, "sites": [["Mg", "2a", 0, 0, 0], ["Mg", "4e", 0.25, 0.25, 0], ["Hg", "2b", 0, 0.5, 0], ["Cl", "4i", 0.2371, 0, 0.2072], ["Cl", "4i", 0.2511, 0, 0.786], ["Cl", "8j", 0.0155, 0.2355, 0.786]]}}, "notes_on_the_results": {"notes": ["The crystal's relaxation began in space group C2/m with 12 atoms in the primitive cell, and ended within 0.03 Å of the higher symmetry of space group R-3m.", "Through its 6 Cl, Mg shares edges with 4 Mg and 2 Hg. Through its 6 Cl, Hg shares edges with 6 Mg.", "The strongest bonds, judged by their lengths, form layers, and the shortest contact between those is Cl–Cl at 3.65 Å.", "No moments survive from a start with parallel spins.", "The band gap is indirect, from the zone-boundary point k = (0, 0.5, 1) to Γ. The least direct gap lies at Γ. Here k is in the reciprocal axes of the conventional cell."]}, "run_times": {"relaxation_and_ground_state": ["The learned potential PET-MAD, first guess at the structure, which DFT may not use (12 atoms): 10 s on 4 vCPUs (Intel Xeon).", "r²SCAN+rVV10 single point, 2 runs (12 atoms): 8 s (24 k-points) and 22 s (3×3×3 k-mesh, spin-polarised) on 4 vCPUs (Intel Xeon).", "r²SCAN+rVV10 relaxation, 2 runs (12 atoms): 7 s (5×5×5 k-mesh, 2 steps) and 9 s (3×3×3 k-mesh, 7 steps) on 16 vCPUs (Intel Xeon).", "r²SCAN+rVV10 single point with band energies (12 atoms, 36 k-points, bands at 78 k-points): 8 s on 16 vCPUs (Intel Xeon).", "r²SCAN+rVV10 single point with band energies (12 atoms, 36 k-points, bands at 32 k-points): 13 s on 4 vCPUs (Intel Xeon).", "r²SCAN+rVV10+SOC single point with band energies (12 atoms, 24 k-points, bands at 11 k-points): 15 s on 16 vCPUs (Intel Xeon).", "Together these used 14 vCPU-minutes."]}}